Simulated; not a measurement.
{"formula": "Tl2CeSb2S6", "space_group": "C2/m", "property": "relaxed structure and formation energy", "method": {"name": "r²SCAN+rVV10", "program": "our DFT code", "known_error": "On compounds with a large volume per atom in our tests, it missed measured formation enthalpies by 0.06 eV per atom and volumes by 1.7% on average. Its competing phases and elements may have used any of our builds. Put on one zero, their energies agreed within 0.13 meV per atom in nine of ten, but about one magnetic run in fifty ended in another state."}, "notes": ["The values with spin–orbit coupling rest on a further run, with no atom moved. All the others leave it out. In our tests on six compounds, our DFT code and VASP differed by 0.01 eV per atom on average in the coupling's effect on the formation energy.", "The hull is built from a list of measured and predicted phases of these elements, in the same method. Most of those were relaxed by a learned potential and then loosely by DFT, which in a few left the potential's cell as it was.", "Without spin–orbit coupling, which lowers free atoms of Tl, Pb, Bi and Po, the cohesive energy is too high.", "A label such as S1 counts that element's sites, in the structure's order.", "The formation energy is relative to hcp Tl, fcc Ce, rhombohedral Sb and orthorhombic S₈.", "Our list of phases has no other structure of this formula, so none was compared.", "r²SCAN leaves the 4f electron of trivalent Ce at the Fermi level, which can make an insulator a metal. A partly filled 4f shell has several states in r²SCAN, and a calculation can end in one that is up to 0.1 eV per atom above the lowest.", "Without spin–orbit coupling, a narrow gap in r²SCAN+rVV10 of a compound of Sb, Te, Hg or Tl can be too wide as well as too narrow."], "caution": "Some of these results are doubtful; see the notes after them.", "values": {"formation_energy_eV_per_atom": -0.803, "energy_above_hull_meV_per_atom": 68, "cohesive_energy_eV_per_atom": 3.81, "band_gap_eV": 0.69, "gap_is_direct": true, "least_direct_gap_eV": 0.69, "density_g_per_cm3": 5.33, "volume_Å3_per_atom": 27.87, "magnetic_order": "none", "formation_energy_with_spin_orbit_eV_per_atom": -0.771, "band_gap_with_spin_orbit_eV": 0.6, "least_direct_gap_with_spin_orbit_eV": 0.63, "dimensions_of_bonding": 3, "is_polar": false, "nearest_neighbours_Å": {"Sb–S": 2.72, "Ce–S": 2.73, "Tl–S": 3.17}, "neighbours": {"Tl": "6 S (2 at 3.17, 2 at 3.19 and 2 at 3.20 Å) [TlS₆ octahedron, angles 77 to 103°]", "Ce": "6 S (2 at 2.73 and 4 at 2.74 Å) [CeS₆ octahedron, angles 85 to 95°]", "Sb": "6 S (2 at 2.72, 2 at 2.75 and 2 at 2.77 Å) [SbS₆ octahedron, angles 86 to 94°]", "S1": "1 Ce at 2.73 Å, 2 Sb at 2.77 Å and 2 Tl at 3.17 Å", "S2": "2 Sb at 2.72 and 2.75 Å, 1 Ce at 2.74 Å and 2 Tl at 3.19 and 3.20 Å"}, "shortest_distances_of_other_pairs_Å": {"Sb–Sb": 3.99, "Tl–Tl": 4.0}, "lowest_mixture_of_other_formulas": [{"formula": "TlSbS2", "space_group": "P-1", "share_of_atoms": 0.643, "formation_energy_eV_per_atom": -0.419}, {"formula": "Ce3S5", "space_group": "Pnma", "share_of_atoms": 0.168, "formation_energy_eV_per_atom": -2.321, "structure_is_by_analogy": true}, {"formula": "TlCe2S6", "space_group": "Immm", "share_of_atoms": 0.126, "formation_energy_eV_per_atom": -1.504, "structure_is_by_analogy": true}, {"formula": "TlSb3S5", "space_group": "P2_1/c", "share_of_atoms": 0.063, "formation_energy_eV_per_atom": -0.365, "structure_is_from": "the Materials Project"}], "energy_above_that_mixture_meV_per_atom": 68}, "structure": {"cell": {"a": 6.916, "b": 12.09, "c": 7.708, "beta": 107.96}, "sites": [["Tl", "4g", 0, 0.1671, 0], ["Ce", "2c", 0, 0, 0.5], ["Sb", "4h", 0, 0.3322, 0.5], ["S", "4i", 0.2622, 0, 0.2975], ["S", "8j", 0.2324, 0.167, 0.6994]], "relaxed_in": "r²SCAN+rVV10", "before_relaxation": {"source": "a calculated one from the Alexandria database", "space_group": "C2/m", "cell": {"a": 6.994, "b": 12.197, "c": 7.867, "beta": 107.81}, "sites": [["Tl", "4g", 0, 0.1664, 0], ["Ce", "2c", 0, 0, 0.5], ["Sb", "4h", 0, 0.3314, 0.5], ["S", "4i", 0.2598, 0, 0.302], ["S", "8j", 0.2299, 0.1678, 0.6947]]}}, "notes_on_the_results": {"notes": ["A learned potential took the relaxation's first steps, and DFT finished it. Its relaxation looked for no distortion of lower symmetry, except any that an order of spins or orbitals brings. A separate calculation of its harmonic phonons, in the same method, gave an imaginary mode. That may mean that the crystal would distort at 0 K. These values are for the structure as given.", "With a gap as narrow as this crystal's, r²SCAN+rVV10 can put the wrong valley lowest, as it does in Ge.", "Through its 6 S, Tl shares edges with 3 Tl, 2 Ce and 4 Sb, and corners with 2 Ce and 4 Sb. Through its 6 S, Ce shares edges with 4 Tl and 6 Sb, and corners with 4 Tl. Through its 6 S, Sb shares edges with 4 Tl, 3 Ce and 3 Sb, and corners with 4 Tl.", "No moments survive from a start with parallel spins.", "The band gap is direct, at a point near k = (0, 0.42, 0). The conduction bands are as low at Γ, to within 0.01 eV. Here k is in the reciprocal axes of the conventional cell.", "Spin–orbit coupling changes the gap by at most a third, and on average narrows the direct gaps by under a third of the least one, so the bands are taken not to be inverted by it.", "Its Ce comes out tetravalent, with no moment, which is doubtful in a compound without N, O, F or Cl: in our tests Ce was trivalent in all 30 such compounds that had a gap and a measured structure, though most of their formulas ask for that. So the real crystal, if it exists, may have moments on Ce, and then a narrower gap or none, whatever the method's usual error."]}, "run_times": {"relaxation_and_ground_state": ["The learned potential PET-MAD, first guess at the structure, which DFT may not use (11 atoms): 13 s on 4 vCPUs (AMD EPYC).", "Our DFT code, r²SCAN+rVV10 single point, 2 runs (11 atoms): 22 s (36 k-points) and 29 s (40 k-points, spin-polarised) on 4 vCPUs (Intel Xeon).", "Our DFT code, r²SCAN+rVV10 single point (11 atoms, 192 k-points): 11 s on 16 vCPUs (AMD EPYC).", "Our DFT code, r²SCAN+rVV10 relaxation, 2 runs (11 atoms): 11 s (135 k-points, 2 steps) and 25 s (80 k-points, 7 steps) on 16 vCPUs.", "Our DFT code, r²SCAN+rVV10 single point with band energies, 3 runs (11 atoms, 100 k-points): from 8 s (bands at 17 k-points) to 14 s (bands at 52 k-points) on 16 vCPUs, summing to 33 s.", "Our DFT code, r²SCAN+rVV10+SOC single point with band energies, 2 runs (11 atoms, 36 k-points): 14 s (bands at 12 k-points) and 17 s (with a search for the band edges over many further k-points) on 16 vCPUs (Intel Xeon).", "Together these used 34 vCPU-minutes."]}}